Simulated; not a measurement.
{"formula": "YFeNiP2", "space_group": "I-4m2", "property": "optical response and colour of a metal", "method": {"name": "r²SCAN", "program": "dft", "known_error": "In our tests on 21 metals, its reflectance near 633 nm missed the measured one by 4 percentage points in the median, but by 19 to 28 in copper, TiN and AuAl₂, and in an earlier test by 38 in VN."}, "notes": ["The spectrum is that of independent particles, without local fields or spin–orbit coupling. The free electrons' damping isn't calculated, but taken as 0.1 eV. The transitions between bands are smeared by 0.1 eV, and their lifetimes, which would smooth peaks and dips, are left out.", "A reflectance is a flat surface's at normal incidence, and the colour is that of its mirror reflection in daylight. They and ε are means over polarisations. The film is free-standing and has that mean ε, and the sunlight is AM1.5G. The sphere is far smaller than the wavelength, and a value for a range is a mean over photon energy.", "These are the figures of the magnetic order that is given, and can change much with that order. The plasma energy and colour can be far off if the moments are false.", "The lowest plasmon is taken as the first energy at which ε₁ rises through zero with an ε₂ under 2, or under 5 if that zero is sharp. The strongest peak of energy loss can lie far higher. Over 8 eV ε₁ often grazes zero, so the plasmon can be many eV wide, and another zero could have counted. Its energy hasn't been tested against measurement.", "The remaining notes are on the crystal's structure and ground state.", "r²SCAN puts the magnetic metals Cr, Fe and Co too low in energy beside many of their compounds, so one that has been made can seem unstable, most of all where that element is among its competing phases.", "r²SCAN can give a metal moments that are too large, or that the real one lacks, and can choose the wrong order."], "caution": "The crystal's structure or ground state is in some doubt; see the notes after the results.", "values": {"unscreened_plasma_energy_of_free_electrons_eV": 4.16, "least_unscreened_plasma_energy_over_polarisations_eV": 3.91, "polarisation_of_plasmon_and_onset": "along c", "lowest_plasmon_eV": 18.58, "interband_onset_eV": null, "reflectance_percent": {"450 nm": 44, "550 nm": 46, "633 nm": 47, "650 nm": 49}, "permittivity_at_633_nm": {"ε1": 1.3, "ε2": 15}, "interband_ε2": {"0.5 eV": 15, "0.75 eV": 24, "1 eV": 29, "1.25 eV": 25, "1.5 eV": 21, "2 eV": 14, "3 eV": 10, "5 eV": 9.4}, "colour_CIELAB": {"L*": 73, "a*": -1, "b*": 2, "C*": 2}, "sunlight_absorbed_by_an_opaque_piece_percent": 49, "daylight_through_a_10_nm_film_percent": 30, "width_of_hyperbolic_range_eV": 0.0, "absorption_of_a_small_sphere_in_water_um2_per_um3": {"400 to 700 nm": 17, "700 to 1350 nm": 5.8}, "mean_interband_ε2_from_800_to_2500_nm": 24}, "structure": {"cell": {"a": 3.861, "c": 9.447}, "sites": [["Y", "2a", 0, 0, 0], ["Fe", "2c", 0, 0.5, 0.25], ["Ni", "2d", 0, 0.5, 0.75], ["P", "4e", 0, 0, 0.3724]], "relaxed_in": "r²SCAN", "starting_structure": "a calculated one from the Open Quantum Materials Database"}, "ground_state": {"method": "r²SCAN", "program": "dft", "energy_above_hull_meV_per_atom": 41, "magnetic_order": "ferromagnetic", "kind_of_order_is_decided_in_this_method": false}, "notes_on_the_results": {"notes": ["The free electrons' plasma energy is 4.16 eV (3.9 across c and 4.6 along c). The plasmon is given for light polarised along c, where the crystal conducts best. That polarisation's ε₁ first rises through zero at 0.78 eV, but with an ε₂ of 29 that is too damped to count as a plasmon. The lowest zero that is sharp, or has little loss, is the plasmon at 18.58 eV.", "Up to 8 eV, the mean ε₂ of the transitions between bands has a local peak of 29 at 1.0 eV. For light polarised along c, the ε₂ of the transitions between bands is already over 1 at 0.3 eV, the lowest energy that is looked at, so no onset is given. A clear window, in which it stays under 1 just above the plasmon, is looked for only where the plasmon lies under 5 eV.", "At 633 nm, by axis, ε is 2.0 + 14i across c and −0.24 + 15i along c. Depending on the polarisation, it reflects 46% across c and 49% along c, a contrast of 3 points.", "The absorption of a small sphere of it in water has no strong, clear peak between 0.5 and 5 eV, but rises to 44 μm² per μm³ by 5 eV. The sphere's plasmon needs ε₁ near −3.5 and a small ε₂.", "From 1.11 eV to 1.97 eV, ε₁ is negative for one polarisation and positive for another, and that is the widest of several such stretches. But to count as hyperbolic it has to be larger in size than ε₂ in both, and no such range is 0.05 eV wide. Within that stretch it comes nearest at 1.34 eV, where ε is 4.6 + 22i across c and −5.4 + 25i along c.", "The remaining notes are on the crystal's structure and ground state.", "The magnetic order is undecided, since the lowest states are too close to rank with confidence."]}, "run_times": {"this_property": ["r²SCAN single point with independent-particle optics (5 atoms, 1,568 k-points, 784-point k-mesh for the optics, 67 bands, k·p interpolation between the k-points, spin-polarised): 1.7 min on 4 vCPUs (AMD EPYC)."]}}